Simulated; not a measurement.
{"formula": "NiSeO4·H2O", "space_group": "C2/c", "property": "quasiparticle band gap", "method": {"name": "G₀W₀ from r²SCAN, without phonons or spin–orbit coupling, but for the values that name the coupling", "program": "VASP 6.6.1", "known_error": "In our tests on 16 magnetic insulators of 3d metals, G₀W₀ from r²SCAN missed the measured gap, mostly an optical one, by 0.35 eV on average and by 1.1 at worst, and was usually too narrow."}, "notes": ["The d orbitals of Ni are filled as in the ground state, but neither r²SCAN nor G₀W₀ has a U.", "Whether the gap is direct is judged in the zone of the magnetic cell, which is twice as large as the crystal's primitive cell and folds its bands.", "In our tests from r²SCAN on three crystals with straight Ni–O–Ni or Ni–F–Ni links, finding the basis's effect with parallel spins left the gap 0.2 to 0.35 eV too narrow.", "Excitations within a partly filled d shell can absorb light far below this gap.", "VASP gives the quasiparticle levels, in the ground state's magnetic order, and our own scripts extrapolate them in k-points and basis and interpolate them between k-points.", "The remaining notes are on the crystal's structure and ground state.", "r²SCAN+U can choose the wrong magnetic order, or give one to a crystal that really has none."], "caution": "The crystal's structure or ground state is in some doubt; see the notes after the results.", "structure": {"cell": {"a": 6.925, "b": 8.039, "c": 7.558, "beta": 117.49}, "sites": [["Ni", "4a", 0, 0, 0], ["H", "8f", 0.1295, 0.1973, 0.2995], ["Se", "4e", 0, 0.6656, 0.25], ["O", "4e", 0, 0.1237, 0.25], ["O", "8f", 0.1229, 0.2165, 0.6523], ["O", "8f", 0.1851, 0.4489, 0.9256]], "relaxed_in": "r²SCAN+U (U = 2.4 eV on Ni)", "starting_structure": "a calculated one from the Materials Project"}, "values": {"band_gap_eV": 5.67, "gap_type": "indirect, but nearly direct", "least_direct_gap_eV": 5.73, "numerical_error_eV": 0.21, "band_gap_with_spin_orbit_eV": 5.65, "band_gap_in_r²SCAN_eV": 3.15, "quasiparticle_weight_at_valence_top": 0.7, "quasiparticle_weight_at_conduction_bottom": 0.74}, "ground_state": {"method": "r²SCAN+U", "program": "our DFT code", "energy_above_hull_meV_per_atom": 0, "band_gap_eV": 3.84, "magnetic_order": "antiferromagnetic"}, "notes_on_the_results": {"notes": ["By their charge within the atoms' spheres, the states at the top are 74% Ni d and 17% O p, and those at the bottom 48% Ni d and 18% O p. In these runs r²SCAN's own gap is 3.15 eV, and these two states lie 3.34 eV apart in it. The electrons' permittivity ε∞, in the RPA on r²SCAN's orbitals, is 3.0 on the finest mesh. The quasiparticles' weights Z are 0.70 at the top and 0.74 at the bottom.", "Convergence: meshes of 3 and 8 k-points, with the screening and the empty bands cut off at 100 eV, put the two edge states 6.00 eV apart. Extrapolating the mesh changes that by −0.02 eV, and extrapolating the basis by −0.31 eV. These steps are numerical, and only their sum is G₀W₀'s gap. The basis's effect was found on a coarse mesh, in the chemical cell with parallel spins, with cutoffs of up to 320 eV, and carried to these states by a fit on their orbitals. The gap's numerical error is about ±0.21 eV, mostly from the basis.", "With spin–orbit coupling and the spins along c, the gap is 5.65 eV. The shifts are those of like states in self-consistent r²SCAN+U, at the edges' k-points and others near them in energy. That run has a U of 4 eV, starts from the collinear filling of the d orbitals, and tries no other.", "The remaining notes are on the crystal's structure and ground state.", "Learned potentials relaxed some other structures of this formula and put them higher, and DFT didn't calculate them, so one may still be lower."]}, "run_times": {"this_property": ["Our DFT code, r²SCAN+U single point with band energies (36 atoms, 120 k-points, bands at 1 k-point, spin-polarised): 31 s on 16 vCPUs (Intel Xeon)."]}}